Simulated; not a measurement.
{"formula": "Ba2IrO4", "space_group": "I4/mmm", "property": "optical response and colour of a metal", "method": {"name": "r²SCAN", "program": "dft", "known_error": "In our tests on 21 metals, its reflectance near 633 nm missed the measured one by 4 percentage points in the median, but by 19 to 28 in copper, TiN and AuAl₂, and in an earlier test by 38 in VN."}, "notes": ["The spectrum is that of independent particles, without local fields or spin–orbit coupling. The free electrons' damping isn't calculated, but taken as 0.1 eV. The transitions between bands are smeared by 0.1 eV, and their lifetimes, which would smooth peaks and dips, are left out.", "A reflectance is a flat surface's at normal incidence, and the colour is that of its mirror reflection in daylight. They and ε are means over polarisations. The film is free-standing and has that mean ε, and the sunlight is AM1.5G. The sphere is far smaller than the wavelength, and a value for a range is a mean over photon energy.", "These are the figures of the magnetic order that is given, and can change much with that order. The plasma energy and colour can be far off if the moments are false.", "The lowest plasmon is taken as the first energy at which ε₁ rises through zero with an ε₂ under 2, or under 5 if that zero is sharp. The strongest peak of energy loss can lie far higher.", "The remaining notes are on the crystal's structure and ground state.", "Without a U, r²SCAN can turn an insulating oxide or halide with moments into a metal.", "The magnetic orders were compared without spin–orbit coupling, which is strong on Ir, and can change which is lowest.", "r²SCAN can give a metal moments that are too large, or that the real one lacks, and can choose the wrong order."], "caution": "The crystal's structure or ground state is in some doubt; see the notes after the results.", "values": {"unscreened_plasma_energy_of_free_electrons_eV": 2.49, "least_unscreened_plasma_energy_over_polarisations_eV": 0.26, "polarisation_of_plasmon_and_onset": "across c", "lowest_plasmon_eV": 1.3, "interband_onset_eV": null, "width_of_clear_window_above_plasmon_eV": 0.79, "reflectance_percent": {"450 nm": 15, "550 nm": 18, "633 nm": 14, "650 nm": 14}, "permittivity_at_633_nm": {"ε1": 5.1, "ε2": 0.45}, "interband_ε2": {"0.5 eV": 0.11, "0.75 eV": 0.01, "1 eV": 0.0, "1.25 eV": 0.04, "1.5 eV": 0.13, "2 eV": 0.46, "3 eV": 2.2, "5 eV": 1.7}, "colour_CIELAB": {"L*": 48, "a*": -4, "b*": 3, "C*": 5}, "sunlight_absorbed_by_an_opaque_piece_percent": 74, "daylight_through_a_10_nm_film_percent": 80, "width_of_hyperbolic_range_eV": 0.94, "absorption_of_a_small_sphere_in_water_um2_per_um3": {"400 to 700 nm": 6.2, "700 to 1350 nm": 14}, "mean_interband_ε2_from_800_to_2500_nm": 0.04}, "structure": {"cell": {"a": 4.013, "c": 13.364}, "sites": [["Ba", "4e", 0, 0, 0.3547], ["Ir", "2a", 0, 0, 0], ["O", "4c", 0, 0.5, 0], ["O", "4e", 0, 0, 0.1544]], "relaxed_in": "r²SCAN", "starting_structure": "a calculated one from the Materials Project"}, "ground_state": {"method": "r²SCAN", "program": "dft", "energy_above_hull_meV_per_atom": 14, "magnetic_order": "ferromagnetic", "kind_of_order_is_decided_in_this_method": false}, "notes_on_the_results": {"notes": ["The free electrons' plasma energy is 2.49 eV (3.0 across c and 0.3 along c). The plasmon is given for light polarised across c, where the crystal conducts best. With the transitions between bands, the lowest plasmon lies at 1.30 eV, where that polarisation's ε₁ rises through zero and ε₂, with the free electrons' part, is 0.48. By axis, the lowest plasmons are: 1.30 eV across c and 7.47 eV along c.", "Up to 8 eV, the mean ε₂ of the transitions between bands has local peaks of 2.3 at 2.6 eV, 2.2 at 3.7 eV and 8.4 at 6.6 eV. For light polarised across c, the ε₂ of the transitions between bands is already over 1 at 0.3 eV, the lowest energy that is looked at, so no onset is given. But it falls under 1 higher up. Counting only energies below 5 eV, it stays there longest from 0.32 eV, and that stretch ends at 2.09 eV. It stays under 1 from the plasmon up to 2.09 eV, which is a clear window of 0.79 eV.", "At 633 nm, by axis, ε is 3.9 + 0.60i across c and 7.4 + 0.17i along c. Depending on the polarisation, it reflects 11% across c and 21% along c, a contrast of 11 points by the unrounded values.", "Between 0.5 and 5 eV, a small sphere of it in water absorbs with its most prominent peak at 1.03 eV, where its cross-section for each volume is 87 μm² per μm³ and ε is −3.5 + 0.84i for the polarisation that absorbs most. The sphere's plasmon needs ε₁ near −3.5 and a small ε₂.", "From 0.3 eV, the lowest energy that is looked at, to 1.24 eV the crystal is hyperbolic: ε₁ is negative for one polarisation and positive for another, and in both larger in size than ε₂. The loss matters least at 0.77 eV, where ε is −11 + 2.0i across c and 5.8 + 0.02i along c. Its upper end is set by the negative ε₁, where ε is −0.48 + 0.51i across c.", "The remaining notes are on the crystal's structure and ground state.", "The magnetic order is undecided, since the lowest states are too close to rank with confidence.", "Spin–orbit coupling takes the ground state's largest spin moment from 0.41 to 0.21 μB."]}, "run_times": {"this_property": ["r²SCAN single point with independent-particle optics (7 atoms, 800 k-points, 49 empty bands, spin-polarised): 53 min on 4 vCPUs (AMD EPYC)."]}}